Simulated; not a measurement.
{"formula": "Ba4CoI2O12", "space_group": "R-3m", "property": "electric field gradients and quadrupole couplings", "method": {"name": "r²SCAN", "program": "dft", "known_error": "In our tests on 74 crystals, none a known magnet or with a U, 83 quadrupole couplings lay typically 10% from the measured ones, but small ones can be far off, and in four salts with nearly degenerate d orbitals Fe's Mössbauer splittings were mostly 1.6 to 3 times too large."}, "notes": ["The gradients are for atoms at rest. Vzz is the tensor's principal value of largest size. A coupling is the size of eQVzz/h, for the isotope's tabulated quadrupole moment Q (Stone, IAEA, INDC(NDS)-0833, 2021). A site's number counts its element's sites in the structure's order.", "Spin–orbit coupling is left out, which can move the gradients at and beside I. In our tests it moved some heavy elements' by next to nothing, and Bi's in Bi₂Se₃ by over half.", "The gradients are those of the magnetic state, whose order, uneven filling of the orbitals or slight distortion can give a site a gradient or an asymmetry that the structure's symmetry forbids. Where it makes a site's atoms differ, the largest is given. An NQR line leaves out the hyperfine field of that order, which would split it.", "The remaining notes are on the crystal's structure and ground state.", "r²SCAN can choose the wrong magnetic order, or give one to a crystal that really has none."], "caution": "The crystal's structure or ground state is in some doubt; see the notes after the results.", "structure": {"cell": {"a": 5.737, "c": 28.272}, "sites": [["Ba", "6c", 0, 0, 0.1336], ["Ba", "6c", 0, 0, 0.2906], ["Co", "3a", 0, 0, 0], ["I", "6c", 0, 0, 0.417], ["O", "18h", 0.1572, 0.8428, 0.6236], ["O", "18h", 0.1578, 0.8422, 0.4521]], "relaxed_in": "r²SCAN", "starting_structure": "a calculated one from the Open Quantum Materials Database"}, "values": {"sites": {"Ba1": {"Vzz_1e21_V_per_m2": 6.13, "asymmetry": 0.0, "isotope": "137Ba", "quadrupole_coupling_size_MHz": 35.0, "highest_NQR_line_MHz": 17.5}, "Ba2": {"Vzz_1e21_V_per_m2": -2.81, "asymmetry": 0.0, "isotope": "137Ba", "quadrupole_coupling_size_MHz": 16.1, "highest_NQR_line_MHz": 8.03}, "Co": {"Vzz_1e21_V_per_m2": 6.85, "asymmetry": 0.02, "isotope": "59Co", "quadrupole_coupling_size_MHz": 69.6, "highest_NQR_line_MHz": 14.9}, "I": {"Vzz_1e21_V_per_m2": 1.24, "asymmetry": 0.18, "Vzz_axis": "along c", "isotope": "127I", "quadrupole_coupling_size_MHz": 20.7, "highest_NQR_line_MHz": 6.17}, "O1": {"Vzz_1e21_V_per_m2": 15.5, "asymmetry": 0.08, "isotope": "17O", "quadrupole_coupling_size_MHz": 9.58, "highest_NQR_line_MHz": 2.87}, "O2": {"Vzz_1e21_V_per_m2": 15.1, "asymmetry": 0.16, "isotope": "17O", "quadrupole_coupling_size_MHz": 9.32, "highest_NQR_line_MHz": 2.78}}}, "ground_state": {"method": "r²SCAN", "program": "dft", "energy_above_hull_meV_per_atom": 48, "magnetic_order": "antiferromagnetic"}, "notes_on_the_results": {"notes": ["By Löwdin's projections, I's p orbital along the axis of Vzz holds 0.84 electrons, and the two across it 0.83 each on average. These counts move charge from anions to cations, so they compare only between sites with like neighbours, and to about 0.03 electron. In our tests an imbalance of under 0.2 electron followed the gradient poorly.", "The remaining notes are on the crystal's structure and ground state.", "Without a U, the gap in r²SCAN of a compound with moments on an open d shell can be several times too narrow."]}, "run_times": {"this_property": ["r²SCAN single point with electric field gradients (38 atoms, 100 k-points, spin-polarised): 2.5 min on 16 vCPUs (Intel Xeon).", "r²SCAN single point (38 atoms, 100 k-points, spin-polarised): 5.0 min on 16 vCPUs (Intel Xeon).", "Together these used 2.0 vCPU-hours."]}}